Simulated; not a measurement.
{"formula": "WMnB", "space_group": "Pnma", "property": "magnetocrystalline anisotropy and orbital moments", "method": {"name": "r²SCAN with spin–orbit coupling, in the projected form, by second variation, summed by tetrahedra, without the spins' canting", "program": "dft", "known_error": "On 20 ferromagnetic metals in our tests, given their measured structures and orders, it had the measured easy direction for 16 and the anisotropy constant within a factor of two for 10, but another order can reverse its sign. r²SCAN has no unique form for spins that can tilt. On 60 random magnets with small cells, in the DFT code but with smearing, older PAW data and coarser k-meshes, the spin–orbit part in its multicollinear form, which we trust less, differed from the projected form's by a median of 21%, and had the other sign for 6."}, "notes": ["The anisotropy field is 2K/M, the magnetic hardness is √(K/μ₀M²), and the bound on the energy product is for a coercivity as large as that field.", "With so heavy an element, second variation can be a third off a self-consistent result.", "The anisotropy is for 0 K, and includes the dipolar energy. We haven't tested the orbital moments against measurements.", "The remaining notes are on the crystal's structure and ground state.", "r²SCAN can give a metal moments that are too large, or that the real one lacks, and can choose the wrong order."], "caution": "The crystal's structure or ground state is in some doubt; see the notes after the results.", "structure": {"cell": {"a": 5.826, "b": 3.157, "c": 6.937}, "sites": [["W", "4c", 0.0313, 0.25, 0.1727], ["Mn", "4c", 0.1418, 0.25, 0.5582], ["B", "4c", 0.2646, 0.25, 0.8648]], "relaxed_in": "r²SCAN", "starting_structure": "a calculated one from the Alexandria database"}, "values": {"anisotropy_constant_MJ_per_m3": 2.01, "anisotropy_energy_meV_per_magnetic_atom": 0.4, "easy_axis": "b", "hard_axis": "a", "direction_is_clear_of_the_k_point_error": true, "anisotropy_field_T": 7.2, "magnetic_hardness_parameter": 2.28, "bound_on_the_energy_product_kJ_per_m3": 97, "spin_magnetisation_T": 0.7, "orbital_moments_μB": {"spins along b": {"W": -0.002, "Mn": 0.065, "B": -0.003}, "spins along c": {"W": 0.0, "Mn": 0.06, "B": -0.003}}}, "ground_state": {"method": "r²SCAN", "program": "dft", "energy_above_hull_meV_per_atom": 4, "magnetic_order": "ferromagnetic"}, "notes_on_the_results": {"notes": ["Spin–orbit coupling is added to the collinear state by second variation. In r²SCAN the spin moments within atomic spheres are W −0.06, Mn 1.92, B −0.06 μB.", "The easiest direction is b. Spins along c cost 0.40 meV per magnetic atom more, and along a, the hardest, 0.58. The barrier between the first two is K = 2.01 MJ/m³, to within about 0.20 from the k-points and how they are summed.", "In meV per magnetic atom, the energy along c less that along b is made of +0.298 from spin–orbit coupling in second variation with smearing, +0.081 from removing the smearing and +0.022 from the dipolar fields between the atoms (without a sample's shape). Half the change in each element's spin–orbit energy is W +0.085, Mn +0.115, B +0.000. That splits what two elements cause together equally between them, and would add up to the first part if second order were exact.", "Orbital moments are means over a site's atoms, projected on orthogonalised (Löwdin) atomic orbitals, in second variation, and positive where parallel to the atom's spin.", "The dipolar part is summed over the spin density of the run without spin–orbit coupling. It leaves out each atom's field on itself, taking an atom to be all the points that lie nearest to it.", "In its projected form, r²SCAN sees the spin density only along the direction that is being tested, so a tilt of the spins away from that direction has no exchange field. Symmetry lets the spins cant when they lie along some of these directions. The projected form leaves out the energy of that canting, which can exceed the whole anisotropy, and reverse its sign.", "The finest k-mesh has 10,368 points. The directions' energies are summed on it by tetrahedra, which have no smearing but converge more slowly with the k-mesh. The density, the spin and orbital moments and the elements' shares have a Gaussian smearing of 0.1 eV. The PAW data and the cutoff, of 528 eV, are the defaults of the DFT code.", "The remaining notes are on the crystal's structure and ground state.", "Learned potentials relaxed some other structures of this formula and put them higher, and DFT didn't calculate them, so one may still be lower."]}, "run_times": {"this_property": ["r²SCAN single point (12 atoms, 384 k-points, spin-polarised): 16 s on 8 vCPUs (Intel Xeon).", "NumPy and SciPy, dipolar sum over the spin density: 4 s on 8 vCPUs (Intel Xeon).", "r²SCAN single point with force-theorem magnetic anisotropy, continued from the converged state, 2 runs (12 atoms, 384 k-points, spin-polarised): 2.7 min (3,072-point k-mesh for the non-self-consistent bands) and 5.1 min (10,368-point k-mesh for the non-self-consistent bands) on 8 vCPUs (Intel Xeon).", "Together these used 65 vCPU-minutes."]}}